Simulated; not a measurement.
{"material": "amorphous SiO₂/largely crystalline HfO₂ with an oxide layer of 75% Tb and 25% Pr", "family": "dipole layers between amorphous silica and largely crystalline hafnia", "design": {"dopant": "Pr", "codopant": "Tb", "share": 75}, "added_cations_1e14_per_cm2": {"Pr": 1.81, "Tb": 5.44}, "method": "Learned potentials made this structure. NEP89 quenched the two films, and PET-MAD relaxed them, and then, with every mass set to 25 u, melted the middle of the stack at 5000 K, held it at 3200 K for 4.5 ps, cooled it to 1400 K in 9 ps and then to 100 K, and relaxed it. r²SCAN in our DFT code at 500 eV (PAW, Γ point, dipole correction) then relaxed it for up to 12 steps, towards 0.12 eV/Å. Atoms tagged 0 stayed where the potentials put them, and those tagged 2 moved as one body. The undoped stacks' and crystalline oxides' values were calculated beforehand in our DFT code, with the same PAW files. A threshold shift is the vacuum step of a blank, which is the same stack with a layer of HfO₂, less this stack's. The learned potential is poor for open 4f shells, so it melted La in place of Pr, and only the DFT relaxation tells the two apart. There Pr is trivalent, with its 4f electrons held in the core, so their levels are left out of the gap. The learned potential is poor for open 4f shells, so it melted Y in place of Tb, and only the DFT relaxation tells the two apart. There Tb is trivalent, with its 4f electrons held in the core, so their levels are left out of the gap.", "check_against_measurements": "This method missed its check: for six elements, differences between mean shifts were 0.32 V off, where 0.25 was allowed and predicting no change gives 0.44. That supports a large change's direction, and not its size. The other quantities are unchecked. No measured shift was compared for Pr. No measured shift was compared for Tb.", "limits": "There is no silicon channel, gate metal or fixed charge, and the layer was put at the interface by hand. The potentials have no explicit long-range electrostatics. PET-MAD's energies favour large dipoles more than r²SCAN's do, so it probably exaggerates differences between layers. The slab's free faces can set its gap. The melt's height is fixed by an assumed volume for each oxide, which the added thickness mostly repeats.", "note": "This is one small glass. Its step scatters from glass to glass by 0.6 to 1.2 V, depending on the layer, so only the mean of many is a prediction. A state's shares are as our DFT code divides it among the atoms, and another division would give other shares.", "caution": "Some of these results are doubtful; see the notes after them.", "zero_of_the_shifts": "The blank only adds HfO₂ to HfO₂, which should shift nothing, yet its vacuum step lies 0.26 ± 0.05 V from that of the stack with no layer, for an unknown cause. So the zero of these shifts is unsure by about that much, and those from the blank were mostly more negative than the measured ones.", "threshold_shift_of_all_cells_V": {"mean": -0.464, "standard_error": 0.074, "cells": 128, "mean_from_the_stack_with_no_layer": -0.199}, "r2SCAN": {"vacuum_step_hafnia_less_silica_eV": -1.274, "slab_gap_eV": 3.538, "highest_filled_state_shares": {"Si": 0.0, "O": 0.95, "Hf": 0.01, "Tb": 0.03, "Pr": 0.01}, "lowest_empty_state_shares": {"Si": 0.0, "O": 0.45, "Hf": 0.55, "Tb": 0.0, "Pr": 0.0}, "threshold_shift_V": 0.114, "largest_force_left_eV_per_angstrom": 0.109, "dopants": {"Pr": {"effective_coordination_number": 5.15, "oxygen_bond_angstrom": 2.4, "share_of_its_oxygens_on_Si": 0.58, "share_of_its_oxygens_on_Hf": 0.42}, "Tb": {"effective_coordination_number": 5.45, "oxygen_bond_angstrom": 2.287, "share_of_its_oxygens_on_Si": 0.36, "share_of_its_oxygens_on_Hf": 0.56}}, "Si_O_Si_bridges": 42, "oxygens_on_one_Si": 12, "O_O_bonds": 0}, "structure_from_the_learned_potentials": {"cell_angstrom": [10.5, 10.5, 30.0], "elements": "Si Si O O Si O Si O Si Si O O O O O O Si O O Si O O Si O O O O O Si O O O O Si O O Si Si O O Si O Si Si O O Si Si O O O O O O Si O O O O O O O Si O O Si O Si Si O O Si O O O O O O Hf O Hf O O O Hf O O O O O O O Hf O O Hf O O O Hf O Hf Hf Hf Hf O Hf O Hf Hf O Hf O O O O O Hf O O Hf Hf O O Hf Hf O O O O O O O O O Hf Hf O O O Hf O Hf Hf Tb O O O O Tb O O O O O O Tb Tb O Tb Tb O Pr Pr", "tags": "01010000111000011101111001001111111001100001110001010110001110011110111022211112211121111122122211112122122121122121211221212111121112221121111211111111111111111111", "positions_angstrom": [[4.026, 0.804, 6.336], [8.1, 3.305, 12.161], [7.85, 9.579, 5.49], [7.869, 6.442, 10.107], [6.425, 9.243, 6.248], [7.815, 1.216, 8.704], [9.622, 6.257, 6.166], [5.628, 2.714, 8.984], [4.65, 7.422, 11.149], [1.814, 3.226, 10.297], [0.835, 6.061, 12.301], [0.784, 2.546, 5.646], [5.471, 4.987, 5.697], [0.204, 5.222, 5.465], [9.85, 6.064, 7.784], [5.427, 7.455, 9.715], [6.854, 2.008, 9.762], [2.179, 10.104, 9.919], [6.724, 6.075, 7.758], [6.498, 6.268, 9.344], [0.518, 4.169, 9.94], [3.339, 3.857, 10.32], [0.279, 1.65, 12.396], [9.876, 7.841, 5.819], [8.093, 5.905, 5.656], [4.152, 8.96, 11.299], [2.8, 4.302, 5.585], [1.184, 4.244, 7.658], [8.025, 6.367, 15.481], [6.129, 1.036, 10.863], [1.178, 6.508, 9.568], [2.039, 2.065, 9.245], [7.922, 0.114, 12.498], [4.626, 3.972, 9.297], [5.651, 5.002, 9.973], [3.598, 0.368, 7.87], [8.024, 10.09, 8.614], [1.664, 6.777, 11.132], [5.601, 6.924, 12.356], [4.524, 2.376, 6.18], [1.084, 0.961, 5.949], [5.212, 10.276, 5.864], [9.383, 9.387, 6.06], [9.01, 9.9, 11.538], [8.181, 4.794, 12.666], [9.47, 2.396, 18.918], [1.238, 4.073, 6.046], [2.177, 0.593, 8.659], [4.113, 4.438, 7.837], [4.874, 9.568, 15.956], [6.049, 7.687, 5.85], [3.286, 6.49, 11.208], [2.629, 0.649, 5.468], [8.328, 9.579, 10.102], [6.528, 0.95, 12.444], [6.734, 9.429, 7.85], [9.28, 9.691, 7.665], [1.032, 0.646, 7.536], [7.847, 3.019, 10.574], [1.441, 2.599, 11.753], [1.598, 8.366, 11.67], [10.432, 10.447, 5.367], [4.257, 4.004, 6.28], [9.379, 8.504, 12.194], [8.809, 6.906, 14.206], [2.673, 9.571, 11.37], [10.284, 0.435, 11.437], [0.467, 5.274, 8.678], [2.221, 0.342, 14.178], [6.905, 2.492, 12.932], [3.09, 1.201, 15.261], [6.55, 6.152, 6.163], [5.449, 9.84, 23.821], [7.915, 8.421, 22.478], [2.9, 9.963, 23.934], [2.458, 4.203, 14.745], [0.957, 4.653, 17.845], [0.151, 1.219, 21.884], [4.893, 1.301, 19.952], [10.422, 9.991, 23.977], [9.751, 1.417, 23.624], [3.805, 4.211, 17.951], [0.145, 8.281, 21.896], [7.554, 10.328, 17.175], [9.518, 4.754, 23.491], [0.761, 6.55, 15.302], [5.266, 3.283, 15.54], [0.691, 8.396, 17.749], [4.03, 10.053, 19.393], [0.168, 4.89, 21.84], [3.011, 6.621, 23.862], [7.939, 4.569, 22.307], [7.839, 1.046, 18.716], [0.514, 3.08, 23.771], [8.384, 6.446, 23.952], [6.671, 10.025, 22.251], [9.665, 9.423, 15.358], [6.403, 6.42, 15.323], [3.734, 6.54, 19.992], [5.624, 3.355, 17.476], [5.479, 1.364, 22.015], [4.758, 8.181, 19.649], [4.154, 8.303, 23.372], [1.844, 3.076, 22.245], [9.188, 9.086, 17.113], [2.667, 8.33, 21.958], [1.556, 10.026, 22.328], [6.412, 2.441, 19.328], [4.206, 1.117, 23.625], [0.591, 1.267, 19.529], [6.614, 6.882, 20.512], [9.576, 8.096, 23.529], [0.324, 6.506, 23.833], [5.186, 8.65, 21.642], [2.744, 4.868, 22.017], [1.201, 3.085, 20.264], [5.732, 1.807, 24.633], [4.526, 4.761, 19.925], [3.739, 6.5, 15.606], [8.602, 3.026, 24.333], [6.88, 6.395, 22.434], [0.241, 4.772, 19.691], [7.99, 0.936, 22.903], [7.565, 2.466, 17.026], [4.274, 5.004, 23.526], [7.564, 6.525, 18.814], [0.133, 2.992, 15.949], [3.553, 8.034, 17.75], [8.914, 7.897, 19.339], [3.43, 3.081, 23.696], [1.716, 1.275, 17.956], [1.053, 6.58, 20.056], [8.565, 4.88, 15.823], [5.502, 6.833, 23.809], [2.684, 1.212, 22.104], [1.637, 6.53, 22.264], [9.276, 3.582, 17.158], [6.764, 0.01, 20.188], [5.962, 4.359, 24.313], [5.371, 4.944, 21.839], [5.096, 7.704, 16.374], [1.378, 10.019, 20.272], [0.245, 8.424, 19.687], [6.791, 2.874, 23.393], [7.816, 6.862, 12.177], [8.31, 7.244, 16.852], [6.078, 7.802, 18.156], [9.541, 2.669, 12.659], [9.638, 10.356, 18.9], [2.333, 3.007, 16.565], [4.703, 1.502, 17.631], [2.69, 0.112, 12.602], [0.804, 1.143, 13.834], [1.975, 9.433, 14.92], [6.147, 4.993, 18.642], [3.861, 2.93, 20.387], [1.973, 6.548, 17.008], [5.803, 0.958, 15.546], [8.967, 5.019, 18.809], [0.285, 8.188, 13.981], [3.062, 10.168, 17.186], [5.526, 0.411, 13.525], [4.455, 4.974, 14.102], [0.215, 4.66, 14.094]]}, "structure_after_r2SCAN": {"cell_angstrom": [10.5, 10.5, 30.0], "elements": "Si Si O O Si O Si O Si Si O O O O O O Si O O Si O O Si O O O O O Si O O O O Si O O Si Si O O Si O Si Si O O Si Si O O O O O O Si O O O O O O O Si O O Si O Si Si O O Si O O O O O O Hf O Hf O O O Hf O O O O O O O Hf O O Hf O O O Hf O Hf Hf Hf Hf O Hf O Hf Hf O Hf O O O O O Hf O O Hf Hf O O Hf Hf O O O O O O O O O Hf Hf O O O Hf O Hf Hf Tb O O O O Tb O O O O O O Tb Tb O Tb Tb O Pr Pr", "tags": "01010000111000011101111001001111111001100001110001010110001110011110111022211112211121111122122211112122122121122121211221212111121112221121111211111111111111111111", "positions_angstrom": [[4.026, 0.804, 6.336], [8.076, 3.318, 12.125], [7.85, 9.579, 5.49], [7.898, 6.378, 10.072], [6.425, 9.243, 6.248], [7.815, 1.216, 8.704], [9.622, 6.257, 6.166], [5.628, 2.714, 8.984], [4.609, 7.376, 11.143], [1.805, 3.223, 10.286], [0.779, 6.071, 12.253], [0.784, 2.546, 5.646], [5.471, 4.987, 5.697], [0.204, 5.222, 5.465], [9.85, 6.064, 7.784], [5.463, 7.447, 9.754], [6.854, 2.008, 9.744], [2.181, 10.08, 9.893], [6.724, 6.075, 7.758], [6.51, 6.246, 9.338], [0.509, 4.167, 9.933], [3.333, 3.848, 10.314], [0.238, 1.654, 12.337], [9.876, 7.841, 5.819], [8.093, 5.905, 5.656], [4.133, 8.915, 11.313], [2.8, 4.302, 5.585], [1.184, 4.244, 7.658], [7.892, 6.389, 15.372], [6.128, 1.029, 10.826], [1.174, 6.514, 9.54], [2.045, 2.063, 9.24], [7.908, 0.111, 12.474], [4.621, 3.962, 9.292], [5.633, 5.0, 9.97], [3.598, 0.368, 7.87], [8.024, 10.09, 8.614], [1.625, 6.782, 11.106], [5.511, 6.822, 12.368], [4.524, 2.376, 6.18], [1.084, 0.961, 5.949], [5.212, 10.276, 5.864], [9.383, 9.387, 6.06], [8.991, 9.909, 11.503], [8.171, 4.811, 12.621], [9.246, 2.402, 18.754], [1.238, 4.073, 6.046], [2.177, 0.593, 8.659], [4.113, 4.438, 7.837], [4.736, 9.625, 15.856], [6.049, 7.687, 5.85], [3.241, 6.462, 11.17], [2.629, 0.649, 5.468], [8.276, 9.553, 10.095], [6.516, 0.946, 12.402], [6.734, 9.429, 7.85], [9.28, 9.691, 7.665], [1.032, 0.646, 7.536], [7.837, 3.036, 10.542], [1.423, 2.587, 11.73], [1.581, 8.365, 11.644], [10.432, 10.447, 5.367], [4.257, 4.004, 6.28], [9.374, 8.51, 12.136], [8.736, 6.927, 14.135], [2.666, 9.555, 11.342], [10.237, 0.467, 11.344], [0.467, 5.274, 8.678], [2.16, 0.341, 14.095], [6.891, 2.49, 12.892], [3.007, 1.229, 15.158], [6.55, 6.152, 6.163], [5.203, 9.882, 23.666], [7.668, 8.463, 22.324], [2.653, 10.006, 23.779], [2.279, 4.211, 14.573], [0.735, 4.615, 17.718], [-0.103, 1.258, 21.731], [4.679, 1.356, 19.772], [10.176, 10.034, 23.822], [9.504, 1.459, 23.469], [3.605, 4.322, 17.766], [-0.098, 8.295, 21.742], [7.377, 10.346, 17.006], [9.272, 4.797, 23.336], [0.621, 6.552, 15.273], [5.127, 3.352, 15.403], [0.553, 8.427, 17.62], [3.838, 10.085, 19.245], [-0.083, 4.936, 21.684], [2.764, 6.663, 23.707], [7.693, 4.611, 22.152], [7.636, 1.05, 18.557], [0.268, 3.122, 23.616], [8.137, 6.489, 23.797], [6.424, 10.067, 22.096], [9.56, 9.46, 15.244], [6.275, 6.471, 15.197], [3.553, 6.608, 19.847], [5.432, 3.417, 17.344], [5.232, 1.407, 21.86], [4.61, 8.228, 19.48], [3.908, 8.346, 23.218], [1.598, 3.118, 22.09], [9.044, 9.118, 16.976], [2.42, 8.372, 21.803], [1.309, 10.069, 22.173], [6.222, 2.47, 19.173], [3.96, 1.159, 23.47], [0.37, 1.288, 19.374], [6.423, 6.92, 20.349], [9.33, 8.138, 23.374], [0.077, 6.549, 23.678], [4.963, 8.666, 21.5], [2.498, 4.911, 21.863], [0.957, 3.106, 20.125], [5.485, 1.85, 24.478], [4.318, 4.822, 19.767], [3.568, 6.579, 15.435], [8.355, 3.069, 24.178], [6.634, 6.438, 22.28], [0.004, 4.787, 19.539], [7.743, 0.979, 22.748], [7.353, 2.464, 16.864], [4.027, 5.046, 23.372], [7.387, 6.559, 18.66], [-0.049, 3.001, 15.79], [3.428, 8.049, 17.616], [8.731, 7.912, 19.214], [3.184, 3.123, 23.541], [1.494, 1.293, 17.818], [0.851, 6.581, 19.894], [8.397, 4.887, 15.685], [5.256, 6.875, 23.654], [2.438, 1.254, 21.949], [1.391, 6.573, 22.109], [9.091, 3.573, 17.003], [6.53, 0.03, 20.024], [5.716, 4.402, 24.158], [5.134, 4.984, 21.686], [4.931, 7.761, 16.213], [1.148, 10.054, 20.132], [0.063, 8.43, 19.541], [6.545, 2.916, 23.238], [7.756, 6.899, 12.125], [8.186, 7.266, 16.729], [5.935, 7.836, 17.984], [9.514, 2.683, 12.619], [9.426, 10.367, 18.755], [2.162, 3.015, 16.406], [4.468, 1.588, 17.519], [2.665, 0.125, 12.541], [0.723, 1.086, 13.761], [1.916, 9.444, 14.86], [5.948, 5.036, 18.502], [3.644, 2.986, 20.202], [1.866, 6.511, 16.952], [5.707, 1.017, 15.465], [8.743, 5.017, 18.64], [0.249, 8.192, 13.929], [2.86, 10.175, 17.055], [5.481, 0.397, 13.438], [4.315, 5.032, 13.973], [0.032, 4.71, 14.02]]}, "notes_on_the_results": {"known_limit": "Where our DFT code holds a lanthanide's 4f shell in the core, it uses pslibrary's PAW files with an added f projector. That projector was set by agreement with VASP, so a repeat in VASP isn't wholly independent. "}, "run_times": ["melt and quench of 2 cells with the learned potential PET-MAD, 64 runs (164 atoms): 2,642 to 5,636 s each on 4 vCPUs (AMD EPYC, Intel Xeon).", "r²SCAN relaxation in our DFT code, 128 runs (164 atoms): 145 to 1,518 s each on 16 vCPUs (AMD EPYC, Intel Xeon).", "HSE06 single point in our DFT code, 4 runs (164 atoms): 459 to 726 s each on 16 vCPUs (AMD EPYC)."]}